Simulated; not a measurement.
{"material": "amorphous SiO₂/largely crystalline HfO₂ with an oxide layer of 75% Te and 25% La", "family": "dipole layers between amorphous silica and largely crystalline hafnia", "design": {"dopant": "Te", "codopant": "La", "share": 25}, "added_cations_1e14_per_cm2": {"La": 1.81, "Te": 5.44}, "method": "Learned potentials made this structure. NEP89 quenched the two films, and PET-MAD relaxed them, and then, with every mass set to 25 u, melted the middle of the stack at 5000 K, held it at 3200 K for 4.5 ps, cooled it to 1400 K in 9 ps and then to 100 K, and relaxed it. r²SCAN at 500 eV (PAW, Γ point, dipole correction) then relaxed it for up to 12 steps, towards 0.12 eV/Å. Atoms tagged 0 stayed where the potentials put them, and those tagged 2 moved as one body. The undoped stacks' and crystalline oxides' values were calculated beforehand in the DFT code, with the same PAW files. A threshold shift is the vacuum step of a blank, which is the same stack with a layer of HfO₂, less this stack's.", "check_against_measurements": "This method missed its check: for six elements, differences between mean shifts were 0.32 V off, where 0.25 was allowed and predicting no change gives 0.44. That supports a large change's direction, and not its size. The other quantities are unchecked. No measured shift was compared for Te.", "limits": "There is no silicon channel, gate metal or fixed charge, and the layer was put at the interface by hand. The potentials have no explicit long-range electrostatics. PET-MAD's energies favour large dipoles more than r²SCAN's do, so it probably exaggerates differences between layers. The slab's free faces can set its gap. The melt's height is fixed by an assumed volume for each oxide, which the added thickness mostly repeats.", "note": "This is one small glass. Its step scatters from glass to glass by 0.6 to 1.2 V, depending on the layer, so only the mean of many is a prediction. A state's shares are as the DFT code divides it among the atoms, and another division would give other shares.", "zero_of_the_shifts": "The blank only adds HfO₂ to HfO₂, which should shift nothing, yet its vacuum step lies 0.26 ± 0.05 V from that of the stack with no layer, for an unknown cause. So the zero of these shifts is unsure by about that much, and those from the blank were mostly more negative than the measured ones.", "threshold_shift_of_all_cells_V": {"mean": -0.716, "standard_error": 0.081, "cells": 128, "mean_from_the_stack_with_no_layer": -0.451}, "r2SCAN": {"vacuum_step_hafnia_less_silica_eV": -1.319, "slab_gap_eV": 3.481, "highest_filled_state_shares": {"O": 0.79, "Si": 0.01, "Hf": 0.03, "Te": 0.16, "La": 0.01}, "lowest_empty_state_shares": {"O": 0.46, "Si": 0.01, "Hf": 0.03, "Te": 0.48, "La": 0.01}, "threshold_shift_V": 0.042, "largest_force_left_eV_per_angstrom": 0.118, "dopants": {"La": {"effective_coordination_number": 5.25, "oxygen_bond_angstrom": 2.416, "share_of_its_oxygens_on_Si": 0.33, "share_of_its_oxygens_on_Hf": 0.33}, "Te": {"effective_coordination_number": 3.34, "oxygen_bond_angstrom": 1.948, "share_of_its_oxygens_on_Si": 0.19, "share_of_its_oxygens_on_Hf": 0.62}}, "Si_O_Si_bridges": 44, "oxygens_on_one_Si": 8, "O_O_bonds": 0}, "structure_from_the_learned_potentials": {"cell_angstrom": [10.5, 10.5, 30.0], "elements": "O O O O O O Si O Si Si Si O O O O O Si Si Si O O O O O O Si Si Si O O O Si O O O O Si O O O O Si O O O O Si Si O O Si Si O O Si O O O O O Si Si Si Si O O O Si O O O Si O O Hf O O Hf Hf Hf O O O Hf O O O O Hf O O O Hf O O Hf O O O O Hf O Hf O O Hf O O O O O O Hf Hf Hf O Hf Hf O O O Hf Hf O Hf O O O Hf O Hf O O O O O O O O Hf Hf O O Hf O O O O O O Te O Te O O La Te Te O O Te O La O O Te O", "tags": "01000110010010111010110110011101111010000110111101110000110000011010101022221112112112212212212122211122122221112211111112221112121121212122221111111111111111111111111", "positions_angstrom": [[2.609, 7.785, 8.288], [6.266, 4.544, 12.541], [5.663, 5.964, 8.505], [4.306, 8.141, 6.34], [8.296, 1.01, 6.176], [7.997, 8.192, 12.148], [9.258, 2.596, 11.205], [8.242, 5.737, 7.5], [5.286, 4.387, 8.438], [0.117, 4.512, 13.232], [10.488, 8.053, 6.454], [6.395, 3.799, 7.429], [4.585, 3.741, 14.676], [2.153, 3.563, 5.72], [5.518, 3.79, 9.963], [5.06, 10.093, 18.828], [5.485, 4.937, 13.951], [8.825, 5.439, 6.013], [1.246, 8.151, 9.139], [3.838, 4.085, 7.776], [5.044, 0.557, 10.51], [4.451, 6.068, 13.41], [0.274, 1.742, 6.009], [7.65, 2.747, 11.194], [5.578, 7.64, 11.384], [6.728, 1.001, 6.506], [0.624, 3.317, 6.254], [3.421, 9.247, 13.858], [7.668, 6.989, 9.811], [1.841, 4.472, 9.919], [6.477, 1.127, 8.134], [5.928, 0.025, 9.277], [7.964, 3.135, 16.181], [7.012, 9.501, 9.963], [6.731, 0.174, 12.505], [6.797, 8.0, 7.524], [0.814, 3.384, 9.337], [1.538, 8.068, 5.936], [9.853, 0.628, 8.204], [2.889, 5.972, 6.264], [6.051, 10.086, 6.082], [4.272, 6.996, 12.106], [1.0, 9.673, 9.726], [4.785, 4.361, 5.36], [3.289, 8.184, 12.587], [9.864, 3.558, 10.038], [5.248, 0.712, 12.121], [0.227, 0.617, 9.576], [9.567, 6.902, 5.716], [9.595, 5.622, 13.725], [7.044, 8.102, 10.83], [1.908, 5.746, 10.887], [9.976, 4.324, 5.684], [4.895, 9.647, 8.404], [7.15, 6.618, 8.317], [6.222, 2.207, 5.522], [5.451, 7.54, 18.741], [1.014, 3.972, 14.528], [7.487, 4.775, 5.25], [0.604, 3.731, 7.808], [3.409, 4.463, 6.242], [5.507, 8.925, 7.086], [6.265, 3.812, 5.809], [6.161, 3.383, 11.421], [4.118, 0.084, 13.099], [0.049, 7.833, 8.105], [9.961, 3.177, 12.562], [2.859, 7.511, 6.704], [1.175, 5.35, 12.276], [9.984, 9.557, 6.104], [1.322, 1.839, 9.506], [9.77, 0.587, 6.597], [8.872, 3.689, 22.736], [1.879, 8.94, 22.742], [7.122, 10.354, 23.221], [3.622, 1.294, 24.75], [0.192, 7.676, 17.712], [4.886, 8.837, 17.054], [0.148, 0.422, 19.071], [5.374, 2.441, 24.324], [1.656, 6.99, 19.887], [3.591, 0.001, 16.797], [3.628, 8.985, 24.701], [8.731, 8.879, 16.977], [3.5, 4.831, 21.052], [1.875, 6.218, 22.933], [7.125, 6.544, 24.745], [0.201, 9.823, 20.905], [7.124, 5.104, 23.219], [1.875, 3.69, 22.738], [8.461, 0.354, 15.912], [5.377, 3.687, 22.737], [3.624, 10.353, 23.224], [0.219, 4.689, 20.846], [8.874, 8.938, 22.739], [7.198, 6.27, 19.322], [0.126, 6.544, 24.747], [5.373, 0.966, 22.935], [7.124, 1.295, 24.745], [7.072, 10.13, 21.142], [0.104, 5.949, 19.03], [1.489, 6.762, 15.126], [8.873, 2.441, 24.32], [3.626, 3.736, 24.695], [2.02, 9.638, 18.838], [1.876, 7.689, 24.325], [1.875, 0.968, 22.934], [0.124, 1.296, 24.748], [3.626, 6.542, 24.746], [8.747, 4.764, 18.967], [6.752, 9.142, 16.729], [5.424, 5.056, 19.166], [0.124, 10.355, 23.223], [3.625, 5.104, 23.219], [8.662, 8.875, 20.671], [4.388, 8.708, 15.034], [5.511, 3.632, 20.605], [3.707, 6.314, 19.271], [9.783, 1.97, 19.894], [3.875, 7.622, 20.785], [3.967, 2.468, 20.008], [5.375, 7.69, 24.321], [1.874, 2.441, 24.323], [0.124, 8.986, 24.698], [3.553, 0.976, 18.616], [0.238, 5.07, 17.027], [7.166, 4.954, 21.116], [8.874, 0.965, 22.933], [2.109, 8.736, 20.711], [5.373, 8.938, 22.736], [5.413, 9.013, 20.504], [8.047, 7.008, 17.646], [5.375, 6.216, 22.93], [2.168, 4.727, 18.86], [7.122, 8.987, 24.695], [5.901, 1.296, 15.322], [7.124, 3.738, 24.697], [0.133, 10.167, 17.127], [0.121, 3.737, 24.694], [0.124, 5.105, 23.22], [8.875, 7.69, 24.324], [8.875, 6.217, 22.933], [7.024, 2.521, 20.189], [8.741, 3.497, 20.528], [8.837, 9.799, 18.907], [3.469, 6.102, 11.015], [1.884, 9.491, 14.26], [4.242, 2.478, 17.273], [3.59, 10.152, 21.061], [6.456, 5.574, 15.016], [7.716, 9.468, 13.698], [1.7, 1.709, 18.811], [2.069, 3.545, 20.392], [5.211, 2.325, 12.223], [9.306, 7.087, 20.05], [8.493, 5.461, 15.843], [4.123, 1.991, 15.457], [1.588, 8.787, 16.987], [6.985, 7.681, 20.726], [3.203, 7.41, 17.589], [1.77, 5.111, 15.915], [9.736, 1.067, 10.807], [0.236, 8.039, 13.462], [9.411, 10.038, 13.32], [9.156, 8.025, 15.202], [7.289, 1.53, 16.756], [1.149, 7.126, 10.406]]}, "structure_after_r2SCAN": {"cell_angstrom": [10.5, 10.5, 30.0], "elements": "O O O O O O Si O Si Si Si O O O O O Si Si Si O O O O O O Si Si Si O O O Si O O O O Si O O O O Si O O O O Si Si O O Si Si O O Si O O O O O Si Si Si Si O O O Si O O O Si O O Hf O O Hf Hf Hf O O O Hf O O O O Hf O O O Hf O O Hf O O O O Hf O Hf O O Hf O O O O O O Hf Hf Hf O Hf Hf O O O Hf Hf O Hf O O O Hf O Hf O O O O O O O O Hf Hf O O Hf O O O O O O Te O Te O O La Te Te O O Te O La O O Te O", "tags": "01000110010010111010110110011101111010000110111101110000110000011010101022221112112112212212212122211122122221112211111112221112121121212122221111111111111111111111111", "positions_angstrom": [[2.609, 7.785, 8.288], [6.347, 4.83, 12.374], [5.663, 5.964, 8.505], [4.306, 8.141, 6.34], [8.296, 1.01, 6.176], [8.074, 8.288, 12.057], [9.372, 2.733, 11.234], [8.242, 5.737, 7.5], [5.286, 4.387, 8.438], [0.26, 4.644, 13.2], [10.488, 8.053, 6.454], [6.395, 3.799, 7.429], [4.803, 4.162, 14.572], [2.153, 3.563, 5.72], [5.557, 3.814, 9.94], [5.277, 10.675, 18.532], [5.656, 5.325, 13.79], [8.825, 5.439, 6.013], [1.246, 8.18, 9.129], [3.838, 4.085, 7.776], [5.089, 0.694, 10.448], [4.533, 6.386, 13.295], [0.274, 1.742, 6.009], [7.773, 2.947, 11.181], [5.615, 7.858, 11.251], [6.728, 1.001, 6.506], [0.624, 3.317, 6.254], [3.487, 9.513, 13.676], [7.703, 7.018, 9.787], [1.994, 4.547, 9.801], [6.477, 1.127, 8.134], [5.936, 0.052, 9.252], [8.146, 3.558, 15.856], [7.089, 9.58, 9.875], [6.838, 0.326, 12.347], [6.797, 8.0, 7.524], [0.926, 3.437, 9.326], [1.538, 8.068, 5.936], [9.853, 0.628, 8.204], [2.889, 5.972, 6.264], [6.051, 10.086, 6.082], [4.309, 7.237, 11.962], [0.996, 9.706, 9.719], [4.785, 4.361, 5.36], [3.322, 8.443, 12.405], [10.037, 3.696, 10.105], [5.363, 0.903, 12.034], [0.252, 0.68, 9.56], [9.567, 6.902, 5.716], [9.785, 5.847, 13.577], [7.118, 8.196, 10.748], [2.016, 5.794, 10.811], [9.976, 4.324, 5.684], [4.895, 9.647, 8.404], [7.15, 6.618, 8.317], [6.222, 2.207, 5.522], [5.678, 8.14, 18.518], [1.135, 4.211, 14.546], [7.487, 4.775, 5.25], [0.604, 3.731, 7.808], [3.409, 4.463, 6.242], [5.507, 8.925, 7.086], [6.265, 3.812, 5.809], [6.278, 3.562, 11.385], [4.192, 0.338, 12.978], [0.049, 7.833, 8.105], [10.058, 3.286, 12.615], [2.859, 7.511, 6.704], [1.384, 5.308, 12.202], [9.984, 9.557, 6.104], [1.382, 1.872, 9.463], [9.77, 0.587, 6.597], [9.091, 4.342, 22.441], [2.098, 9.593, 22.448], [7.341, 11.007, 22.926], [3.841, 1.947, 24.455], [0.39, 8.287, 17.45], [5.073, 9.348, 16.805], [0.343, 1.047, 18.755], [5.593, 3.094, 24.029], [1.852, 7.601, 19.634], [3.789, 0.532, 16.509], [3.846, 9.638, 24.406], [8.935, 9.397, 16.694], [3.742, 5.441, 20.77], [2.094, 6.871, 22.638], [7.344, 7.198, 24.45], [0.412, 10.484, 20.606], [7.342, 5.757, 22.925], [2.093, 4.343, 22.444], [8.643, 0.802, 15.621], [5.596, 4.34, 22.442], [3.842, 11.006, 22.93], [0.396, 5.295, 20.549], [9.092, 9.591, 22.444], [7.4, 6.9, 19.085], [0.344, 7.197, 24.453], [5.591, 1.62, 22.641], [7.343, 1.948, 24.451], [7.29, 10.774, 20.838], [0.293, 6.561, 18.792], [1.688, 7.045, 14.834], [9.092, 3.094, 24.026], [3.844, 4.389, 24.4], [2.234, 10.243, 18.55], [2.095, 8.342, 24.03], [2.093, 1.621, 22.64], [0.342, 1.949, 24.453], [3.845, 7.196, 24.451], [8.925, 5.372, 18.676], [6.937, 9.633, 16.453], [5.648, 5.662, 18.876], [0.343, 11.008, 22.929], [3.843, 5.757, 22.924], [8.876, 9.52, 20.383], [4.466, 9.02, 14.856], [5.736, 4.257, 20.318], [3.927, 6.919, 19.018], [9.95, 2.593, 19.52], [4.075, 8.265, 20.512], [4.167, 3.084, 19.722], [5.594, 8.343, 24.026], [2.093, 3.094, 24.028], [0.342, 9.639, 24.404], [3.76, 1.528, 18.363], [0.443, 5.613, 16.855], [7.378, 5.577, 20.833], [9.093, 1.618, 22.638], [2.32, 9.358, 20.424], [5.591, 9.591, 22.442], [5.633, 9.636, 20.23], [8.252, 7.572, 17.401], [5.594, 6.869, 22.636], [2.436, 5.314, 18.587], [7.34, 9.64, 24.401], [6.081, 1.717, 15.065], [7.343, 4.391, 24.402], [0.385, 10.758, 16.809], [0.34, 4.39, 24.4], [0.343, 5.758, 22.926], [9.094, 8.343, 24.029], [9.094, 6.87, 22.638], [7.23, 3.142, 19.891], [8.958, 4.118, 20.231], [9.057, 10.385, 18.588], [3.543, 6.276, 10.905], [1.951, 9.783, 14.05], [4.428, 2.96, 16.999], [3.801, 10.8, 20.751], [6.672, 6.057, 14.749], [7.868, 9.647, 13.516], [1.92, 2.319, 18.554], [2.339, 4.115, 20.078], [5.364, 2.505, 12.214], [9.498, 7.716, 19.78], [8.661, 5.891, 15.697], [4.306, 2.397, 15.208], [1.775, 9.382, 16.707], [7.207, 8.321, 20.485], [3.424, 7.966, 17.363], [1.965, 5.485, 15.751], [9.791, 1.205, 10.776], [0.4, 8.247, 13.193], [9.522, 10.222, 13.023], [9.322, 8.395, 14.977], [7.475, 1.973, 16.464], [1.16, 7.157, 10.405]]}, "run_times": ["melt and quench of 2 cells with the learned potential PET-MAD, 64 runs (167 atoms): 2,096 to 5,328 s each on 4 vCPUs (AMD EPYC, Intel Xeon).", "r²SCAN relaxation, 128 runs (167 atoms): 142 to 1,165 s each on 16 vCPUs (AMD EPYC, Intel Xeon).", "HSE06 single point, 4 runs (167 atoms): 651 to 1,505 s each on 16 vCPUs (AMD EPYC, Intel Xeon)."]}